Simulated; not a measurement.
{"material": "Ta(110) on NiGe(210) (MnP structure)", "family": "metal films on ceramics with which they would react", "design": {"metal": "Ta(110)", "substrate": "NiGe(210)"}, "interface": "Ta(110) on NiGe(210) (MnP structure)", "metal_structure": "bcc", "model": "A clean film on a clean face, at 0 K. It is strained to a common cell with at least six of its atoms to a layer, and never to a smaller one or a multiple of that, even where the two lattices match, so it usually meets the face at many different sites. The work of adhesion is the work to part them, or twice the metal's surface energy if that is less. The contact angle follows from it by the Young–Dupré equation.", "method": "r²SCAN+rVV10 with PAW at 450 eV, in the DFT code. The learned potential PET-MAD searched for the face's reconstruction and the film's placing, and DFT relaxed the lowest that it found, with the ceramic's lower half held and the film's outer layers rigid. There is no dipole correction. Each material's crystal and surface energy, and an insulator's band edges, were calculated once beforehand, and aren't among this design's timed runs.", "check_against_measurements": {"summary": "This method failed its check. On 45 pairs that would react, changes in the work of adhesion were 1.3 J/m² from those of liquid drops, mostly read at second hand, where 0.45 was allowed and predicting none gives 0.94. Under half of the large changes had the right sign. The drops' works were divided by 0.78, for temperature. A real drop lies on the products of its reaction, while this film lies on the unreacted crystal. The angle was not scored, and the height and any barrier are unchecked.", "properties": {}}, "work_of_adhesion_J_per_m2": 3.63, "work_to_part_J_per_m2": 3.63, "work_to_part_before_sides_relax_J_per_m2": 4.4, "work_to_part_by_PET_MAD_J_per_m2": 3.11, "given_back_as_sides_relax_J_per_m2": {"film": 0.17, "ceramic": 0.6}, "contact_angle_degrees": 74, "metal_surface_energy_J_per_m2": 2.86, "ceramic_surface_energy_mean_of_both_faces_J_per_m2": 1.72, "first_layer_above_highest_ceramic_atom_angstrom": 1.91, "first_layer_to_nearest_ceramic_atom": {"Ta–Ge": {"least_angstrom": 2.56, "mean_angstrom": 2.72, "film_atoms": 13, "film_atoms_near_the_least": 11, "near_means_within_angstrom": 0.35}, "Ta–Ni": {"least_angstrom": 2.41, "mean_angstrom": 2.75, "film_atoms": 13, "film_atoms_near_the_least": 8, "near_means_within_angstrom": 0.35}}, "in_the_top_angstrom_of_a_cell_of_the_bare_face": "2 Ge and 2 Ni", "area_angstrom2": 100.3, "film_principal_strains": [0.0545, -0.0471], "angle_as_laid_between_film_shortest_in_plane_bond_and_face_shortest_repeat_degrees": 42.0, "k_mesh": [3, 3, 1], "crystals": ["NiGe is indexed in Pnma, with a = 5.301 Å, b = 3.433 Å, c = 5.782 Å, as DFT relaxed it. It started from the Crystallography Open Database's entry 9008935, which PET-MAD relaxed first."], "structure_relaxed_by_PET_MAD": {"cell_angstrom": [[-8.674, 5.782, 0.0], [-8.674, -5.782, 0.0], [0.0, 0.0, 27.581]], "elements": ["Ge", "Ge", "Ge", "Ge", "Ni", "Ni", "Ni", "Ni", "Ni", "Ni", "Ni", "Ni", "Ge", "Ge", "Ge", "Ge", "Ge", "Ge", "Ge", "Ge", "Ni", "Ni", "Ni", "Ni", "Ni", "Ni", "Ni", "Ni", "Ge", "Ge", "Ge", "Ge", "Ge", "Ge", "Ge", "Ge", "Ni", "Ni", "Ni", "Ni", "Ni", "Ni", "Ni", "Ni", "Ge", "Ge", "Ge", "Ge", "Ge", "Ge", "Ge", "Ge", "Ni", "Ni", "Ni", "Ni", "Ni", "Ni", "Ni", "Ni", "Ge", "Ge", "Ge", "Ge", "Ta", "Ta", "Ta", "Ta", "Ta", "Ta", "Ta", "Ta", "Ta", "Ta", "Ta", "Ta", "Ta", "Ta", "Ta", "Ta", "Ta", "Ta", "Ta", "Ta", "Ta", "Ta", "Ta", "Ta", "Ta", "Ta", "Ta", "Ta", "Ta", "Ta", "Ta", "Ta", "Ta", "Ta", "Ta", "Ta", "Ta", "Ta", "Ta", "Ta", "Ta", "Ta", "Ta", "Ta", "Ta", "Ta", "Ta", "Ta", "Ta", "Ta", "Ta", "Ta"], "positions_angstrom": [[-11.41, -3.651, 5.501], [-11.41, 2.131, 5.501], [-7.071, 0.762, 5.5], [-15.746, 0.762, 5.5], [-4.778, 1.052, 5.89], [-13.452, 1.052, 5.89], [-9.115, -3.944, 5.889], [-9.115, 1.838, 5.889], [-14.74, -0.947, 6.836], [-6.066, -0.947, 6.836], [-10.403, -1.944, 6.836], [-10.403, 3.838, 6.836], [-8.047, 3.65, 6.747], [-8.047, -2.131, 6.747], [-12.384, -0.76, 6.747], [-3.71, -0.76, 6.747], [-5.585, 2.498, 7.448], [-5.585, -3.284, 7.448], [-1.247, 0.392, 7.448], [-9.921, 0.392, 7.448], [-7.528, 1.122, 7.849], [-7.528, -4.659, 7.849], [-3.192, 1.768, 7.849], [-11.866, 1.768, 7.849], [-8.815, -1.108, 8.862], [-8.815, 4.674, 8.862], [-13.152, -1.783, 8.862], [-4.478, -1.783, 8.862], [-10.806, -2.394, 9.092], [-10.806, 3.388, 9.092], [-15.143, -0.497, 9.092], [-6.468, -0.497, 9.092], [-8.272, 2.319, 9.777], [-8.23, -3.329, 9.554], [-3.963, 0.51, 9.57], [-12.546, 0.493, 9.72], [-10.192, -4.655, 9.714], [-10.202, 1.053, 9.826], [-5.918, 1.82, 9.724], [-14.553, 1.78, 9.82], [-11.522, -1.202, 10.895], [-2.808, -1.016, 10.794], [-7.238, 4.031, 10.863], [-7.128, -1.788, 10.859], [-13.645, -2.393, 11.229], [-4.697, -2.464, 11.166], [-9.204, -0.497, 11.332], [-9.167, 5.394, 11.133], [-11.069, -3.759, 11.773], [-11.114, 2.066, 12.754], [-6.753, 0.741, 12.754], [-15.548, 1.048, 11.883], [-4.604, 1.128, 11.81], [-13.089, 1.138, 12.064], [-8.855, 1.696, 12.244], [-9.01, -4.646, 13.012], [-14.519, -0.762, 12.812], [-5.651, -1.314, 12.931], [-10.056, -2.082, 12.956], [-10.048, 4.342, 13.015], [-7.702, 3.55, 13.122], [-7.741, -2.429, 12.991], [-12.123, -0.914, 13.115], [-3.479, -0.488, 12.968], [-18.706, -2.938, 15.07], [-21.444, -2.13, 15.008], [-24.217, -1.094, 15.176], [-26.958, -0.224, 14.847], [-16.802, -0.575, 15.07], [-19.437, 0.208, 15.109], [-22.171, 0.959, 14.866], [-16.148, -3.939, 15.109], [-20.944, -5.024, 15.054], [-23.616, -4.167, 14.743], [-17.609, 2.479, 15.164], [-20.254, 3.179, 15.117], [-14.208, -1.712, 15.046], [-18.531, -4.518, 17.331], [-21.174, -3.577, 17.385], [-23.865, -2.745, 17.353], [-26.557, -1.762, 17.37], [-16.508, -2.254, 17.362], [-19.177, -1.379, 17.388], [-21.862, -0.511, 17.325], [-24.518, 0.404, 17.443], [-11.895, -0.919, 17.342], [-14.52, -0.004, 17.294], [-17.191, 0.854, 17.405], [-19.851, 1.724, 17.417], [-22.528, 2.606, 17.35], [-18.862, -2.93, 19.75], [-21.531, -2.041, 19.75], [-24.2, -1.151, 19.75], [-26.869, -0.262, 19.75], [-16.86, -0.706, 19.75], [-19.53, 0.183, 19.75], [-22.199, 1.073, 19.75], [-16.193, -3.82, 19.75], [-20.864, -5.154, 19.75], [-23.533, -4.264, 19.75], [-17.528, 2.407, 19.75], [-20.197, 3.297, 19.75], [-14.191, -1.596, 19.75], [-18.529, -4.487, 22.081], [-21.198, -3.597, 22.081], [-23.867, -2.708, 22.081], [-26.536, -1.818, 22.081], [-16.527, -2.263, 22.081], [-19.196, -1.373, 22.081], [-21.865, -0.484, 22.081], [-24.534, 0.406, 22.081], [-11.856, -0.929, 22.081], [-14.525, -0.039, 22.081], [-17.194, 0.85, 22.081], [-19.863, 1.74, 22.081], [-22.532, 2.629, 22.081]]}, "structure_relaxed_by_DFT": {"cell_angstrom": [[-8.674, 5.782, 0.0], [-8.674, -5.782, 0.0], [0.0, 0.0, 27.581]], "elements": ["Ge", "Ge", "Ge", "Ge", "Ni", "Ni", "Ni", "Ni", "Ni", "Ni", "Ni", "Ni", "Ge", "Ge", "Ge", "Ge", "Ge", "Ge", "Ge", "Ge", "Ni", "Ni", "Ni", "Ni", "Ni", "Ni", "Ni", "Ni", "Ge", "Ge", "Ge", "Ge", "Ge", "Ge", "Ge", "Ge", "Ni", "Ni", "Ni", "Ni", "Ni", "Ni", "Ni", "Ni", "Ge", "Ge", "Ge", "Ge", "Ge", "Ge", "Ge", "Ge", "Ni", "Ni", "Ni", "Ni", "Ni", "Ni", "Ni", "Ni", "Ge", "Ge", "Ge", "Ge", "Ta", "Ta", "Ta", "Ta", "Ta", "Ta", "Ta", "Ta", "Ta", "Ta", "Ta", "Ta", "Ta", "Ta", "Ta", "Ta", "Ta", "Ta", "Ta", "Ta", "Ta", "Ta", "Ta", "Ta", "Ta", "Ta", "Ta", "Ta", "Ta", "Ta", "Ta", "Ta", "Ta", "Ta", "Ta", "Ta", "Ta", "Ta", "Ta", "Ta", "Ta", "Ta", "Ta", "Ta", "Ta", "Ta", "Ta", "Ta", "Ta", "Ta", "Ta", "Ta"], "positions_angstrom": [[-11.41, -3.651, 5.501], [-11.41, 2.131, 5.501], [-7.071, 0.762, 5.5], [-15.746, 0.762, 5.5], [-4.778, 1.052, 5.89], [-13.452, 1.052, 5.89], [-9.115, -3.944, 5.889], [-9.115, 1.838, 5.889], [-14.74, -0.947, 6.836], [-6.066, -0.947, 6.836], [-10.403, -1.944, 6.836], [-10.403, 3.838, 6.836], [-8.047, 3.65, 6.747], [-8.047, -2.131, 6.747], [-12.384, -0.76, 6.747], [-3.71, -0.76, 6.747], [-5.585, 2.498, 7.448], [-5.585, -3.284, 7.448], [-1.247, 0.392, 7.448], [-9.921, 0.392, 7.448], [-7.528, 1.122, 7.849], [-7.528, -4.659, 7.849], [-3.192, 1.768, 7.849], [-11.866, 1.768, 7.849], [-8.815, -1.108, 8.862], [-8.815, 4.674, 8.862], [-13.152, -1.783, 8.862], [-4.478, -1.783, 8.862], [-10.806, -2.394, 9.092], [-10.806, 3.388, 9.092], [-15.143, -0.497, 9.092], [-6.468, -0.497, 9.092], [-8.291, 2.335, 9.754], [-8.25, -3.321, 9.55], [-3.982, 0.503, 9.562], [-12.57, 0.487, 9.667], [-10.224, -4.647, 9.732], [-10.215, 1.041, 9.838], [-5.928, 1.829, 9.744], [-14.57, 1.797, 9.814], [-11.51, -1.17, 10.86], [-2.81, -1.024, 10.769], [-7.207, 4.028, 10.844], [-7.135, -1.761, 10.839], [-13.604, -2.399, 11.23], [-4.678, -2.491, 11.176], [-9.185, -0.496, 11.325], [-9.163, 5.376, 11.102], [-11.104, -3.797, 11.866], [-11.146, 2.047, 12.686], [-6.792, 0.694, 12.701], [-15.564, 0.943, 11.81], [-4.613, 1.125, 11.828], [-13.106, 1.08, 12.013], [-8.877, 1.688, 12.245], [-9.034, -4.668, 12.979], [-14.506, -0.768, 12.824], [-5.706, -1.356, 12.925], [-10.038, -2.068, 12.941], [-10.05, 4.362, 12.992], [-7.714, 3.525, 13.064], [-7.753, -2.537, 12.914], [-12.127, -0.94, 13.056], [-3.536, -0.572, 12.924], [-18.752, -2.96, 15.0], [-21.514, -2.181, 14.972], [-24.291, -1.145, 15.107], [-27.008, -0.236, 14.806], [-16.818, -0.611, 15.02], [-19.461, 0.176, 15.032], [-22.209, 0.894, 14.8], [-16.188, -3.962, 15.069], [-20.971, -5.051, 14.987], [-23.661, -4.218, 14.714], [-17.628, 2.455, 15.128], [-20.288, 3.126, 15.024], [-14.242, -1.767, 14.998], [-18.544, -4.529, 17.26], [-21.198, -3.616, 17.33], [-23.879, -2.752, 17.3], [-26.586, -1.774, 17.311], [-16.519, -2.279, 17.31], [-19.189, -1.404, 17.324], [-21.878, -0.538, 17.268], [-24.53, 0.392, 17.383], [-11.909, -0.936, 17.278], [-14.528, -0.044, 17.248], [-17.202, 0.832, 17.348], [-19.861, 1.706, 17.333], [-22.549, 2.584, 17.291], [-18.859, -2.938, 19.633], [-21.528, -2.049, 19.633], [-24.197, -1.159, 19.633], [-26.866, -0.27, 19.633], [-16.857, -0.714, 19.633], [-19.526, 0.175, 19.633], [-22.195, 1.065, 19.633], [-16.19, -3.828, 19.633], [-20.861, -5.162, 19.633], [-23.53, -4.272, 19.633], [-17.524, 2.399, 19.633], [-20.194, 3.288, 19.633], [-14.188, -1.604, 19.633], [-18.525, -4.495, 21.963], [-21.194, -3.605, 21.963], [-23.864, -2.716, 21.963], [-26.532, -1.826, 21.963], [-16.524, -2.271, 21.963], [-19.193, -1.382, 21.963], [-21.862, -0.492, 21.963], [-24.531, 0.398, 21.963], [-11.853, -0.937, 21.963], [-14.522, -0.047, 21.963], [-17.191, 0.842, 21.963], [-19.86, 1.732, 21.963], [-22.529, 2.621, 21.963]]}, "notes_on_the_results": {"warnings": ["The ceramic itself would cleave for less than the work of adhesion, at 3.45 J/m².", "By PET-MAD's energies of known phases, these two would react, by 0.27 eV an atom. This is their contact before any new phase has grown."]}, "run_times": ["search of a film's placings with PET-MAD (116 atoms): 81 s on 16 vCPUs (Intel Xeon).", "r²SCAN+rVV10 relaxation of a slab, 5 runs (52 to 116 atoms): 60 to 3,946 s each on 16 vCPUs (AMD EPYC, Intel Xeon)."]}